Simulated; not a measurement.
{"material": "monolayer GeS on Ir(110)", "family": "contacts to monolayer semiconductors", "design": {"channel": "GeS", "contact": "Ir", "face": "(110)"}, "system": "monolayer GeS on Ir(110)", "channel": "GeS", "contact": "Ir", "contact_structure": "fcc", "contact_face": "(110)", "method": "One unstrained sheet on a slab of the contact, relaxed in r²SCAN+rVV10 by our DFT code, with 0.1 eV of Gaussian smearing, from a structure that the learned potential PET-MAD had chosen and relaxed. The Fermi level and the electrostatic potential are from r²SCAN+rVV10 single points in our DFT code. The work of separation is from r²SCAN+rVV10 single points on the whole and its two parts, in our DFT code. The free sheet's HSE06 band edges, from our DFT code, with corrections for spin–orbit coupling and the k-mesh from r²SCAN+rVV10 in VASP 6.6.1 (our patched build), are placed by the electrostatic potential at the sheet's innermost atoms. The values are the cells' weighted mean. The sheet can shift the work function even of this contact's underside, so that is taken from a single point on each bare slab, with the contact's atoms left in place, in r²SCAN+rVV10 in our DFT code. The change in the vacuum level is counted from that bare underside too, so it includes any change that the sheet makes by moving the contact's top atoms.", "check_against_measurements": {"summary": "Against published spectra of 18 monolayers on clean conductors (such as those of Bruix et al.), hole barriers were 0.20 eV off (root mean square, and 0.64 at worst), and the change from one channel to another 0.13 eV off, while three monolayer transistors' electron barriers (Xing et al. and Liu et al.) were 0.16 to 0.63 eV under the calculated ones. The change from one contact to another is much less sure: in those spectra it was 0.23 eV off, no better than predicting no change (0.20), and in devices, mostly of thicker flakes that were calculated as one sheet, it was 0.34 eV off against 0.42, a gain that rests on one laboratory's series, with only 5 of 14 large calculated changes measured at half their size or more. One more measured contact gave no result, as its relaxation didn't settle. A later comparison, with one spectrum each of MoSSe, WSSe, PtTe₂, phosphorene, arsenene and PbI₂ (such as that of Sakano et al.), was worse: their hole barriers were 0.38 eV off (0.73 for phosphorene), and a change of channel 0.41 eV, against 0.73 for predicting none. Beyond those, only the dichalcogenides of Mo and W, PtSe₂, InSe and GaSe were compared. The other properties, the metallic compounds and most of the other contacts weren't.", "properties": {"electron barrier": {"bar": "missed, with an error of 0.23 eV in a change of contact in spectra, against 0.20 for predicting no change, though it met the bar in devices and, over all the spectra, for a change of channel", "least_change_taken_as_resolved": "0.45 eV"}, "hole barrier": {"bar": "missed, with an error of 0.23 eV in a change of contact in spectra, against 0.20 for predicting no change, though it met the bar in devices and, over all the spectra, for a change of channel", "least_change_taken_as_resolved": "0.45 eV"}}, "failed": {"a barrier's change between two contacts, against spectra": "an error in a change of 0.23 eV, against a bar of 0.40 and 0.20 for predicting no change, though it beat that against devices"}}, "limits": "This is an ideal, clean and static contact to an undoped sheet, unlike a metal that is evaporated straight onto one. The free sheet's edges are moved rigidly, which leaves out the contact's screening of the gap and the mixing of their states. Barriers read from transistors can be far lower. Only pure Fe, Co and Ni have spin, and no charge density wave is looked for, though a contact's free top layer can relax into one. A thin slab's work function and the change in its vacuum level swing with its thickness, and the sheet can settle differently on each slab. Here the two slabs' changes are 0.05 eV apart (0.9% of the work function).", "caution": "Some of these results are doubtful; see the notes after them.", "definitions": "The electron barrier is the sheet's conduction edge less the Fermi level, and the hole barrier the Fermi level less its valence edge. The spacing is between the two facing planes of atoms. Each element of the sheet's lower face counts as a plane of its own, and the spacing is to the mean height of whichever lies lower. The work of separation parts the two without letting either relax.", "free_sheet": {"structure": "puckered", "lattice_A": [3.532, 4.607], "ionisation_energy_eV": 5.555, "electron_affinity_eV": 3.155}, "values": {"electron_barrier_eV": 0.628, "hole_barrier_eV": 1.771, "work_function_of_slab_underside_eV": 4.945, "vacuum_level_change_on_adding_sheet_eV": -1.017, "rigid_work_of_separation_J_per_m2": 3.823, "spacing_between_outer_planes_A": 1.677}, "cells": [{"contact_thickness": "6 planes", "contact_strains": [0.0349, -0.037], "area_A2": 113.91, "weight": 0.5, "values": {"electron_barrier_eV": 0.626, "hole_barrier_eV": 1.774, "work_function_of_slab_underside_eV": 4.91, "vacuum_level_change_on_adding_sheet_eV": -0.994, "rigid_work_of_separation_J_per_m2": 3.82, "spacing_between_outer_planes_A": 1.685}, "largest_force_eV_per_A": 0.019, "structure_from_learned_potential": {"cell_A": [[0.0, 4.607, 0.0], [-24.727, 0.0, 0.0], [0.0, 0.0, 25.187]], "symbols": ["Ge", "Ge", "S", "S", "Ge", "Ge", "S", "S", "Ge", "Ge", "S", "S", "Ge", "Ge", "S", "S", "Ge", "Ge", "S", "S", "Ge", "Ge", "S", "S", "Ge", "Ge", "S", "S", "Ir", "Ir", "Ir", "Ir", "Ir", "Ir", "Ir", "Ir", "Ir", "Ir", "Ir", "Ir", "Ir", "Ir", "Ir", "Ir", "Ir", "Ir", "Ir", "Ir", "Ir", "Ir", "Ir", "Ir", "Ir", "Ir", "Ir", "Ir", "Ir", "Ir", "Ir", "Ir", "Ir", "Ir", "Ir", "Ir", "Ir", "Ir", "Ir", "Ir", "Ir", "Ir", "Ir", "Ir", "Ir", "Ir", "Ir", "Ir", "Ir", "Ir", "Ir", "Ir", "Ir", "Ir", "Ir", "Ir", "Ir", "Ir", "Ir", "Ir", "Ir", "Ir", "Ir", "Ir", "Ir", "Ir"], "positions_A": [[-37.422, 2.226, 15.113], [-35.773, 4.354, 18.145], [-37.518, 2.867, 17.503], [-35.257, 4.786, 15.895], [-33.859, 1.972, 15.881], [-31.965, 4.346, 18.187], [-33.832, 2.754, 18.08], [-31.973, 5.196, 15.882], [-30.604, 2.462, 15.111], [-28.785, 4.571, 18.137], [-30.288, 2.818, 17.552], [-28.38, 5.026, 15.832], [-27.0, 2.226, 15.848], [-25.036, 4.637, 18.179], [-26.848, 3.032, 18.046], [-25.102, 5.521, 15.893], [-23.777, 2.824, 15.117], [-21.74, 4.804, 17.779], [-23.36, 3.113, 17.516], [-21.376, 4.989, 15.313], [-20.042, 2.283, 15.728], [-18.092, 4.828, 18.173], [-19.937, 3.236, 17.912], [-18.111, 5.807, 15.939], [-16.865, 3.24, 15.104], [-14.394, 4.697, 17.741], [-16.369, 3.357, 17.48], [-14.43, 5.254, 15.337], [-2.288, 2.965, 13.61], [-0.032, -0.04, 13.776], [-6.819, 4.2, 13.775], [-4.456, 1.209, 13.695], [-9.039, 2.554, 13.598], [-13.552, 3.862, 13.659], [-11.246, 0.858, 13.717], [-15.608, 1.953, 13.652], [-20.309, 3.456, 13.719], [-17.935, 0.343, 13.773], [-22.428, 1.602, 13.643], [-2.215, 0.649, 12.314], [-24.748, 2.28, 12.34], [-6.76, 1.88, 12.336], [-4.52, 3.544, 12.309], [-8.99, 0.23, 12.315], [-13.42, 1.515, 12.26], [-11.252, 3.155, 12.315], [-15.768, 4.343, 12.269], [-20.164, 1.097, 12.311], [-17.995, 2.689, 12.35], [-22.52, 3.946, 12.281], [-2.248, 2.932, 11.007], [0.0, 4.607, 11.007], [-6.744, 4.188, 11.007], [-4.496, 1.256, 11.007], [-8.992, 2.513, 11.007], [-13.488, 3.769, 11.007], [-11.24, 0.838, 11.007], [-15.736, 2.094, 11.007], [-20.232, 3.35, 11.007], [-17.984, 0.419, 11.007], [-22.48, 1.675, 11.007], [-2.248, 0.628, 9.602], [-24.727, 2.303, 9.602], [-6.744, 1.885, 9.602], [-4.496, 3.56, 9.602], [-8.992, 0.209, 9.602], [-13.488, 1.466, 9.602], [-11.24, 3.141, 9.602], [-15.736, 4.397, 9.602], [-20.232, 1.047, 9.602], [-17.984, 2.722, 9.602], [-22.48, 3.978, 9.602], [-2.248, 2.932, 8.204], [-24.727, 4.607, 8.204], [-6.744, 4.188, 8.204], [-4.496, 1.256, 8.204], [-8.992, 2.513, 8.204], [-13.488, 3.769, 8.204], [-11.24, 0.838, 8.204], [-15.736, 2.094, 8.204], [-20.232, 3.35, 8.204], [-17.984, 0.419, 8.204], [-22.48, 1.675, 8.204], [-2.248, 0.628, 7.0], [-24.727, 2.303, 7.0], [-6.744, 1.885, 7.0], [-4.496, 3.56, 7.0], [-8.992, 0.209, 7.0], [-13.488, 1.466, 7.0], [-11.24, 3.141, 7.0], [-15.736, 4.397, 7.0], [-20.232, 1.047, 7.0], [-17.984, 2.722, 7.0], [-22.48, 3.978, 7.0]]}, "structure_after_dft": {"cell_A": [[0.0, 4.607, 0.0], [-24.727, 0.0, 0.0], [0.0, 0.0, 25.187]], "symbols": ["Ge", "Ge", "S", "S", "Ge", "Ge", "S", "S", "Ge", "Ge", "S", "S", "Ge", "Ge", "S", "S", "Ge", "Ge", "S", "S", "Ge", "Ge", "S", "S", "Ge", "Ge", "S", "S", "Ir", "Ir", "Ir", "Ir", "Ir", "Ir", "Ir", "Ir", "Ir", "Ir", "Ir", "Ir", "Ir", "Ir", "Ir", "Ir", "Ir", "Ir", "Ir", "Ir", "Ir", "Ir", "Ir", "Ir", "Ir", "Ir", "Ir", "Ir", "Ir", "Ir", "Ir", "Ir", "Ir", "Ir", "Ir", "Ir", "Ir", "Ir", "Ir", "Ir", "Ir", "Ir", "Ir", "Ir", "Ir", "Ir", "Ir", "Ir", "Ir", "Ir", "Ir", "Ir", "Ir", "Ir", "Ir", "Ir", "Ir", "Ir", "Ir", "Ir", "Ir", "Ir", "Ir", "Ir", "Ir", "Ir"], "positions_A": [[-37.442, 2.209, 15.094], [-35.795, 4.363, 18.064], [-37.57, 2.904, 17.514], [-35.254, 4.694, 15.796], [-33.865, 1.874, 15.83], [-32.026, 4.29, 18.165], [-33.874, 2.71, 18.018], [-31.959, 5.181, 15.874], [-30.619, 2.463, 15.06], [-28.779, 4.546, 18.096], [-30.306, 2.811, 17.584], [-28.411, 4.998, 15.781], [-27.028, 2.178, 15.811], [-25.06, 4.619, 18.16], [-26.843, 3.007, 18.001], [-25.114, 5.523, 15.868], [-23.807, 2.815, 15.081], [-21.74, 4.791, 17.72], [-23.369, 3.11, 17.531], [-21.389, 4.936, 15.256], [-20.048, 2.204, 15.681], [-18.089, 4.82, 18.154], [-19.92, 3.252, 17.84], [-18.089, 5.822, 15.899], [-16.879, 3.255, 15.064], [-14.447, 4.692, 17.752], [-16.384, 3.33, 17.5], [-14.451, 5.252, 15.311], [-2.288, 2.946, 13.61], [-0.052, -0.031, 13.776], [-6.835, 4.215, 13.777], [-4.461, 1.204, 13.678], [-9.034, 2.546, 13.603], [-13.552, 3.866, 13.669], [-11.257, 0.859, 13.697], [-15.601, 1.966, 13.651], [-20.309, 3.434, 13.72], [-17.939, 0.367, 13.755], [-22.43, 1.599, 13.643], [-2.228, 0.649, 12.311], [-24.758, 2.268, 12.329], [-6.761, 1.874, 12.331], [-4.513, 3.554, 12.308], [-8.998, 0.23, 12.312], [-13.423, 1.513, 12.258], [-11.235, 3.165, 12.306], [-15.768, 4.348, 12.264], [-20.177, 1.097, 12.296], [-17.998, 2.686, 12.341], [-22.518, 3.951, 12.274], [-2.248, 2.932, 11.012], [0.0, 4.607, 11.012], [-6.744, 4.188, 11.012], [-4.496, 1.256, 11.012], [-8.992, 2.513, 11.012], [-13.488, 3.769, 11.012], [-11.24, 0.838, 11.012], [-15.736, 2.094, 11.012], [-20.232, 3.35, 11.012], [-17.984, 0.419, 11.012], [-22.48, 1.675, 11.012], [-2.248, 0.628, 9.611], [-24.727, 2.303, 9.611], [-6.744, 1.885, 9.611], [-4.496, 3.56, 9.611], [-8.992, 0.209, 9.611], [-13.488, 1.466, 9.611], [-11.24, 3.141, 9.611], [-15.736, 4.397, 9.611], [-20.232, 1.047, 9.611], [-17.984, 2.722, 9.611], [-22.48, 3.978, 9.611], [-2.248, 2.932, 8.224], [-24.727, 4.607, 8.224], [-6.744, 4.188, 8.224], [-4.496, 1.256, 8.224], [-8.992, 2.513, 8.224], [-13.488, 3.769, 8.224], [-11.24, 0.838, 8.224], [-15.736, 2.094, 8.224], [-20.232, 3.35, 8.224], [-17.984, 0.419, 8.224], [-22.48, 1.675, 8.224], [-2.248, 0.628, 7.019], [-24.727, 2.303, 7.019], [-6.744, 1.885, 7.019], [-4.496, 3.56, 7.019], [-8.992, 0.209, 7.019], [-13.488, 1.466, 7.019], [-11.24, 3.141, 7.019], [-15.736, 4.397, 7.019], [-20.232, 1.047, 7.019], [-17.984, 2.722, 7.019], [-22.48, 3.978, 7.019]]}}, {"contact_thickness": "7 planes", "contact_strains": [0.0349, -0.037], "area_A2": 113.91, "weight": 0.5, "values": {"electron_barrier_eV": 0.63, "hole_barrier_eV": 1.769, "work_function_of_slab_underside_eV": 4.98, "vacuum_level_change_on_adding_sheet_eV": -1.04, "rigid_work_of_separation_J_per_m2": 3.825, "spacing_between_outer_planes_A": 1.669}, "largest_force_eV_per_A": 0.034, "structure_from_learned_potential": {"cell_A": [[0.0, 4.607, 0.0], [-24.727, 0.0, 0.0], [0.0, 0.0, 26.567]], "symbols": ["Ge", "Ge", "S", "S", "Ge", "Ge", "S", "S", "Ge", "Ge", "S", "S", "Ge", "Ge", "S", "S", "Ge", "Ge", "S", "S", "Ge", "Ge", "S", "S", "Ge", "Ge", "S", "S", "Ir", "Ir", "Ir", "Ir", "Ir", "Ir", "Ir", "Ir", "Ir", "Ir", "Ir", "Ir", "Ir", "Ir", "Ir", "Ir", "Ir", "Ir", "Ir", "Ir", "Ir", "Ir", "Ir", "Ir", "Ir", "Ir", "Ir", "Ir", "Ir", "Ir", "Ir", "Ir", "Ir", "Ir", "Ir", "Ir", "Ir", "Ir", "Ir", "Ir", "Ir", "Ir", "Ir", "Ir", "Ir", "Ir", "Ir", "Ir", "Ir", "Ir", "Ir", "Ir", "Ir", "Ir", "Ir", "Ir", "Ir", "Ir", "Ir", "Ir", "Ir", "Ir", "Ir", "Ir", "Ir", "Ir", "Ir", "Ir", "Ir", "Ir", "Ir", "Ir", "Ir", "Ir", "Ir", "Ir", "Ir"], "positions_A": [[-27.12, 2.38, 17.248], [-25.228, 4.76, 19.567], [-27.094, 3.17, 19.448], [-25.23, 5.62, 17.262], [-23.861, 2.878, 16.492], [-22.04, 4.99, 19.519], [-23.546, 3.238, 18.936], [-21.636, 5.437, 17.212], [-20.265, 2.645, 17.219], [-18.298, 5.062, 19.557], [-20.106, 3.455, 19.418], [-18.364, 5.948, 17.271], [-17.035, 3.239, 16.504], [-14.996, 5.225, 19.149], [-16.62, 3.536, 18.904], [-14.629, 5.398, 16.679], [-13.298, 2.69, 17.11], [-11.346, 5.243, 19.558], [-13.196, 3.658, 19.291], [-11.362, 6.23, 17.328], [-10.121, 3.654, 16.489], [-7.648, 5.115, 19.112], [-9.621, 3.773, 18.862], [-7.688, 5.673, 16.706], [-5.952, 2.641, 16.494], [-4.299, 4.771, 19.513], [-6.047, 3.28, 18.88], [-3.776, 5.18, 17.259], [-2.295, 2.976, 14.97], [-0.077, 0.007, 15.176], [-6.804, 4.276, 15.043], [-4.504, 1.281, 15.105], [-8.867, 2.376, 15.033], [-13.562, 3.875, 15.115], [-11.186, 0.755, 15.177], [-15.686, 2.024, 15.028], [-20.273, 3.386, 14.983], [-18.015, 0.373, 15.177], [-22.439, 1.629, 15.082], [-2.243, 0.651, 13.7], [-24.743, 2.3, 13.726], [-6.672, 1.936, 13.643], [-4.51, 3.574, 13.702], [-9.027, 0.151, 13.655], [-13.413, 1.518, 13.696], [-11.251, 3.106, 13.743], [-15.78, 4.361, 13.667], [-20.193, 1.07, 13.699], [-18.004, 2.698, 13.73], [-22.51, 3.96, 13.696], [-2.248, 2.932, 12.342], [0.0, 4.607, 12.342], [-6.744, 4.188, 12.342], [-4.496, 1.256, 12.342], [-8.992, 2.513, 12.342], [-13.488, 3.769, 12.342], [-11.24, 0.838, 12.342], [-15.736, 2.094, 12.342], [-20.232, 3.35, 12.342], [-17.984, 0.419, 12.342], [-22.48, 1.675, 12.342], [-2.248, 0.628, 10.989], [-24.727, 2.303, 10.989], [-6.744, 1.885, 10.989], [-4.496, 3.56, 10.989], [-8.992, 0.209, 10.989], [-13.488, 1.466, 10.989], [-11.24, 3.141, 10.989], [-15.736, 4.397, 10.989], [-20.232, 1.047, 10.989], [-17.984, 2.722, 10.989], [-22.48, 3.978, 10.989], [-2.248, 2.932, 9.615], [-24.727, 4.607, 9.615], [-6.744, 4.188, 9.615], [-4.496, 1.256, 9.615], [-8.992, 2.513, 9.615], [-13.488, 3.769, 9.615], [-11.24, 0.838, 9.615], [-15.736, 2.094, 9.615], [-20.232, 3.35, 9.615], [-17.984, 0.419, 9.615], [-22.48, 1.675, 9.615], [-2.248, 0.628, 8.234], [-24.727, 2.303, 8.234], [-6.744, 1.885, 8.234], [-4.496, 3.56, 8.234], [-8.992, 0.209, 8.234], [-13.488, 1.466, 8.234], [-11.24, 3.141, 8.234], [-15.736, 4.397, 8.234], [-20.232, 1.047, 8.234], [-17.984, 2.722, 8.234], [-22.48, 3.978, 8.234], [-2.248, 2.932, 7.0], [-24.727, 4.607, 7.0], [-6.744, 4.188, 7.0], [-4.496, 1.256, 7.0], [-8.992, 2.513, 7.0], [-13.488, 3.769, 7.0], [-11.24, 0.838, 7.0], [-15.736, 2.094, 7.0], [-20.232, 3.35, 7.0], [-17.984, 0.419, 7.0], [-22.48, 1.675, 7.0]]}, "structure_after_dft": {"cell_A": [[0.0, 4.607, 0.0], [-24.727, 0.0, 0.0], [0.0, 0.0, 26.567]], "symbols": ["Ge", "Ge", "S", "S", "Ge", "Ge", "S", "S", "Ge", "Ge", "S", "S", "Ge", "Ge", "S", "S", "Ge", "Ge", "S", "S", "Ge", "Ge", "S", "S", "Ge", "Ge", "S", "S", "Ir", "Ir", "Ir", "Ir", "Ir", "Ir", "Ir", "Ir", "Ir", "Ir", "Ir", "Ir", "Ir", "Ir", "Ir", "Ir", "Ir", "Ir", "Ir", "Ir", "Ir", "Ir", "Ir", "Ir", "Ir", "Ir", "Ir", "Ir", "Ir", "Ir", "Ir", "Ir", "Ir", "Ir", "Ir", "Ir", "Ir", "Ir", "Ir", "Ir", "Ir", "Ir", "Ir", "Ir", "Ir", "Ir", "Ir", "Ir", "Ir", "Ir", "Ir", "Ir", "Ir", "Ir", "Ir", "Ir", "Ir", "Ir", "Ir", "Ir", "Ir", "Ir", "Ir", "Ir", "Ir", "Ir", "Ir", "Ir", "Ir", "Ir", "Ir", "Ir", "Ir", "Ir", "Ir", "Ir", "Ir"], "positions_A": [[-27.103, 2.227, 17.179], [-25.282, 4.667, 19.542], [-27.133, 3.098, 19.362], [-25.189, 5.583, 17.256], [-23.857, 2.869, 16.449], [-22.013, 4.942, 19.427], [-23.549, 3.202, 18.96], [-21.626, 5.316, 17.087], [-20.256, 2.516, 17.15], [-18.327, 5.0, 19.543], [-20.104, 3.389, 19.335], [-18.331, 5.93, 17.253], [-17.043, 3.234, 16.464], [-14.994, 5.215, 19.095], [-16.616, 3.52, 18.919], [-14.642, 5.346, 16.625], [-13.304, 2.616, 17.057], [-11.34, 5.246, 19.538], [-13.176, 3.683, 19.212], [-11.343, 6.248, 17.286], [-10.131, 3.669, 16.457], [-7.7, 5.118, 19.122], [-9.639, 3.753, 18.882], [-7.711, 5.669, 16.678], [-5.968, 2.621, 16.477], [-4.309, 4.772, 19.401], [-6.101, 3.321, 18.888], [-3.741, 5.022, 17.122], [-2.303, 2.984, 14.976], [-0.078, 0.01, 15.184], [-6.801, 4.278, 15.054], [-4.512, 1.278, 15.092], [-8.864, 2.39, 15.032], [-13.567, 3.859, 15.11], [-11.189, 0.774, 15.167], [-15.682, 2.019, 15.022], [-20.298, 3.396, 14.992], [-18.022, 0.377, 15.18], [-22.444, 1.621, 15.056], [-2.237, 0.666, 13.697], [-24.746, 2.296, 13.719], [-6.663, 1.945, 13.648], [-4.512, 3.574, 13.694], [-9.038, 0.15, 13.652], [-13.415, 1.52, 13.681], [-11.25, 3.107, 13.736], [-15.788, 4.358, 13.66], [-20.189, 1.085, 13.697], [-18.014, 2.691, 13.72], [-22.525, 3.957, 13.692], [-2.248, 2.932, 12.345], [0.0, 4.607, 12.345], [-6.744, 4.188, 12.345], [-4.496, 1.256, 12.345], [-8.992, 2.513, 12.345], [-13.488, 3.769, 12.345], [-11.24, 0.838, 12.345], [-15.736, 2.094, 12.345], [-20.232, 3.35, 12.345], [-17.984, 0.419, 12.345], [-22.48, 1.675, 12.345], [-2.248, 0.628, 10.999], [-24.727, 2.303, 10.999], [-6.744, 1.885, 10.999], [-4.496, 3.56, 10.999], [-8.992, 0.209, 10.999], [-13.488, 1.466, 10.999], [-11.24, 3.141, 10.999], [-15.736, 4.397, 10.999], [-20.232, 1.047, 10.999], [-17.984, 2.722, 10.999], [-22.48, 3.978, 10.999], [-2.248, 2.932, 9.63], [-24.727, 4.607, 9.63], [-6.744, 4.188, 9.63], [-4.496, 1.256, 9.63], [-8.992, 2.513, 9.63], [-13.488, 3.769, 9.63], [-11.24, 0.838, 9.63], [-15.736, 2.094, 9.63], [-20.232, 3.35, 9.63], [-17.984, 0.419, 9.63], [-22.48, 1.675, 9.63], [-2.248, 0.628, 8.258], [-24.727, 2.303, 8.258], [-6.744, 1.885, 8.258], [-4.496, 3.56, 8.258], [-8.992, 0.209, 8.258], [-13.488, 1.466, 8.258], [-11.24, 3.141, 8.258], [-15.736, 4.397, 8.258], [-20.232, 1.047, 8.258], [-17.984, 2.722, 8.258], [-22.48, 3.978, 8.258], [-2.248, 2.932, 7.023], [-24.727, 4.607, 7.023], [-6.744, 4.188, 7.023], [-4.496, 1.256, 7.023], [-8.992, 2.513, 7.023], [-13.488, 3.769, 7.023], [-11.24, 0.838, 7.023], [-15.736, 2.094, 7.023], [-20.232, 3.35, 7.023], [-17.984, 0.419, 7.023], [-22.48, 1.675, 7.023]]}}], "notes_on_the_results": {"notes": ["in the first cell, the atoms of the sheet's lowest plane lie from 1.37 to 2.14 Å over the contact's top plane, and the barriers are means over places that differ by up to 0.47 eV", "in the second cell, the atoms of the sheet's lowest plane lie from 1.37 to 2.10 Å over the contact's top plane, and the barriers are means over places that differ by up to 0.40 eV", "a bond in the sheet has changed by over 10%, so the barriers only say where the free sheet's edges would lie"]}, "run_times": ["starting structure from the learned potential PET-MAD, 2 runs (94 to 105 atoms): 181 to 182 s each on 16 vCPUs (AMD EPYC).", "r²SCAN+rVV10 relaxation in our DFT code (94 atoms): 2,363 s on 16 vCPUs (Intel Xeon).", "r²SCAN+rVV10 single point in our DFT code, 2 runs (94 to 105 atoms): 147 to 224 s each on 60 vCPUs (AMD EPYC, Intel Xeon).", "r²SCAN+rVV10 single points on the whole and its two parts in our DFT code (94 atoms): 671 s on 16 vCPUs (AMD EPYC).", "r²SCAN+rVV10 relaxation in our DFT code (105 atoms): 1,567 s on 60 vCPUs (AMD EPYC).", "r²SCAN+rVV10 single points on the whole and its two parts in our DFT code (105 atoms): 965 s on 60 vCPUs (Intel Xeon).", "single point in r²SCAN+rVV10, in our DFT code, 2 runs (66 to 77 atoms): 229 to 250 s each on 16 vCPUs (AMD EPYC, Intel Xeon)."]}